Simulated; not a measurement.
{"formula": "Hf3Cu5", "space_group": "P4/mmm", "property": "magnetic ground state among collinear orders", "method": {"name": "r²SCAN", "program": "dft", "known_error": "On metals with no moment on V to Ni or in an f shell in our tests, it told rightly whether a magnet has a net moment or is an antiferromagnet in 4 of 7, gave moments to 7 of 18 that have no magnetic order, and made weak magnets' moments several times too large. Its competing phases and elements may have used any of our builds. Put on one zero, their energies agreed within 0.13 meV per atom in nine of ten, but about one magnetic run in fifty ended in another state."}, "notes": ["The moments are spins alone, and a site's is that within a sphere whose radius is about 0.4 of its atom's shortest bond.", "A label such as Hf1 counts that element's sites, in the structure's order.", "The values with spin–orbit coupling rest on a further run, with no atom moved and the spins started along c. All the others leave it out."], "caution": "Some of these results are doubtful; see the notes after them.", "values": {"magnetic_order": "antiferromagnetic", "kind_of_order_is_decided_in_this_method": false, "net_moment_μB_per_formula_unit": 0.0, "site_moments_μB": {"Hf1": [0.15, -0.15], "Hf2": [0.15, -0.15]}, "with_spin_orbit": {"sizes_of_spin_moments_μB": {"Hf": 0.15}}, "without_it_on_the_same_k_points": {"sizes_of_spin_moments_μB": {"Hf": 0.15}}, "list_of_orders": [{"order": "spins opposed in none of the Hf2–Hf2 pairs at 3.20 Å, none at 3.24 Å and all of the Hf1–Hf2 pairs at 4.83 Å", "energy_meV_per_magnetic_atom": -1.5}, {"order": "the ground state's order (spins opposed in all of the Hf2–Hf2 pairs at 3.20 Å, none at 3.24 Å and all of the Hf1–Hf2 pairs at 4.83 Å)", "energy_meV_per_magnetic_atom": -0.8}, {"order": "spins opposed in none of the Hf2–Hf2 pairs at 3.20 Å, none at 3.24 Å and half of the Hf1–Hf2 pairs at 4.83 Å (0.2 μB on only 2/3 of the Hf)", "energy_meV_per_magnetic_atom": -0.3}, {"order": "parallel spins (0.2 μB on only 2/3 of the Hf)", "energy_meV_per_magnetic_atom": 0}]}, "structure": {"cell": {"a": 3.235, "c": 11.702}, "sites": [["Hf", "1a", 0, 0, 0], ["Hf", "2h", 0.5, 0.5, 0.3634], ["Cu", "1b", 0, 0, 0.5], ["Cu", "2g", 0, 0, 0.232], ["Cu", "2h", 0.5, 0.5, 0.129]], "relaxed_in": "r²SCAN", "starting_structure": "a calculated one from the Alexandria database"}, "ground_state": {"method": "r²SCAN", "program": "dft", "energy_above_hull_meV_per_atom": 60}, "notes_on_the_results": {"notes": ["By their coarse meshes of k-points, the list's energies can be several meV off.", "The magnetic order is undecided, since the lowest states are too close to rank with confidence. One of them has a net moment of 0.3 μB per formula unit, and the values are for another. Spins are opposed in all of the Hf2–Hf2 pairs at 3.20 Å and in none of the Hf1–Hf1 pairs at 3.24 Å. The spins form alternating (001) layers, 3.2 to 4.3 Å apart. DFT often gives a metal weak moments that the real one lacks, so this one's may not be real.", "This is the lowest state found from 13 collinear starts. The list's distances and energies, per Hf, are from rougher runs with fewer k-points, on the structure relaxed from parallel spins. With the full k-points, and relaxed only where that promised a gain, this state lies 0.5 meV per Hf below the state whose large Hf spins are parallel. Relaxing this order promised next to no gain, so its structure is the one to which the parallel start relaxed. The order that is lowest in the list has no final run to set against this one, so the pattern of the opposed spins is in doubt. The list leaves out further states, from −0.2 up."]}}